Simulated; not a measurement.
{"formula": "InB4O7", "space_group": "Pmn2_1", "property": "infrared spectrum", "method": {"name": "r²SCAN, from the harmonic vibrations at Γ and the Born charges, with those charges from Berry phases, and with the electronic permittivity in HSE06", "program": "dft", "known_error": "In our tests of r²SCAN on 200 measured infrared and Raman lines of 41 crystals, half of the frequencies were within 1.6% and nine in ten within 7%, soft ones worst, but no intensity was compared with a measurement; none of those tests was on a magnet."}, "notes": ["In our tests HSE06's electronic permittivity was 5% below the measured one in MnO, and 7 to 25% below PBEsol+U's in four oxides.", "By symmetry, the optical modes are 17A2, seen in Raman spectra alone; and 18A1 + 16B1 + 18B2, seen in both Raman and infrared spectra.", "Only a few kinds of bond are examined in naming a mode's motion, so it may also stretch others.", "The lines are at their harmonic, transverse frequencies. Stability away from Γ wasn't calculated. Intensities are areas, averaged over directions and for a mole of the formula as it's written. A relative one has the largest as 100, and is null where symmetry forbids the line. Brackets give the direction of the field that is absorbed. Only the main shares of the kinetic energy are given.", "The remaining notes are on the crystal's structure and ground state.", "r²SCAN can choose the wrong magnetic order, or give one to a crystal that really has none."], "caution": "The crystal's structure or ground state is in some doubt; see the notes after the results.", "values": {"infrared_active_lines": 52, "strongest_line_cm-1": 739, "its_intensity_km_per_mol": 1755, "total_intensity_km_per_mol": 13072, "highest_polar_longitudinal_frequency_cm-1": 1320, "lines": [{"frequency_cm-1": 63, "symmetry": "A1 (∥ c)", "relative_intensity": 2, "raman_active": true, "kinetic_energy": "In 94%"}, {"frequency_cm-1": 76, "symmetry": "B2 (∥ b)", "relative_intensity": 5, "raman_active": true, "kinetic_energy": "In 84%"}, {"frequency_cm-1": 117, "symmetry": "B2 (∥ b)", "relative_intensity": 7, "raman_active": true, "kinetic_energy": "In 68%, O 24%"}, {"frequency_cm-1": 129, "symmetry": "A2", "relative_intensity": null, "raman_active": true, "kinetic_energy": "In 77%, O 17%"}, {"frequency_cm-1": 133, "symmetry": "B1 (∥ a)", "relative_intensity": 12, "raman_active": true, "kinetic_energy": "In 56%, O 34%"}, {"frequency_cm-1": 138, "symmetry": "A1 (∥ c)", "relative_intensity": 8, "raman_active": true, "kinetic_energy": "In 61%, O 29%"}, {"frequency_cm-1": 153, "symmetry": "B1 (∥ a)", "relative_intensity": 0, "raman_active": true, "kinetic_energy": "O 73%, B 26%"}, {"frequency_cm-1": 176, "symmetry": "A2", "relative_intensity": null, "raman_active": true, "kinetic_energy": "O 57%, In 22%, B 21%"}, {"frequency_cm-1": 245, "symmetry": "A1 (∥ c)", "relative_intensity": 0, "raman_active": true, "kinetic_energy": "O 94%"}, {"frequency_cm-1": 250, "symmetry": "B2 (∥ b)", "relative_intensity": 0, "raman_active": true, "kinetic_energy": "O 96%"}, {"frequency_cm-1": 254, "symmetry": "A2", "relative_intensity": null, "raman_active": true, "kinetic_energy": "O 91%"}, {"frequency_cm-1": 267, "symmetry": "B1 (∥ a)", "relative_intensity": 0, "raman_active": true, "kinetic_energy": "O 97%"}, {"frequency_cm-1": 287, "symmetry": "B2 (∥ b)", "relative_intensity": 0, "raman_active": true, "kinetic_energy": "O 81%, B 19%"}, {"frequency_cm-1": 301, "symmetry": "B2 (∥ b)", "relative_intensity": 0, "raman_active": true, "kinetic_energy": "O 79%, B 19%"}, {"frequency_cm-1": 306, "symmetry": "A1 (∥ c)", "relative_intensity": 0, "raman_active": true, "kinetic_energy": "O 86%"}, {"frequency_cm-1": 326, "symmetry": "A2", "relative_intensity": null, "raman_active": true, "kinetic_energy": "O 91%"}, {"frequency_cm-1": 357, "symmetry": "A1 (∥ c)", "relative_intensity": 1, "raman_active": true, "kinetic_energy": "O 92%"}, {"frequency_cm-1": 402, "symmetry": "A2", "relative_intensity": null, "raman_active": true, "kinetic_energy": "O 92%"}, {"frequency_cm-1": 429, "symmetry": "A1 (∥ c)", "relative_intensity": 0, "raman_active": true, "kinetic_energy": "O 96%"}, {"frequency_cm-1": 434, "symmetry": "B1 (∥ a)", "relative_intensity": 2, "raman_active": true, "kinetic_energy": "O 79%, B 21%"}, {"frequency_cm-1": 456, "symmetry": "B2 (∥ b)", "relative_intensity": 0, "raman_active": true, "kinetic_energy": "O 89%"}, {"frequency_cm-1": 484, "symmetry": "A2", "relative_intensity": null, "raman_active": true, "kinetic_energy": "O 58%, B 42%"}, {"frequency_cm-1": 492, "symmetry": "B1 (∥ a)", "relative_intensity": 0, "raman_active": true, "kinetic_energy": "O 94%"}, {"frequency_cm-1": 496, "symmetry": "B2 (∥ b)", "relative_intensity": 2, "raman_active": true, "kinetic_energy": "O 93%"}, {"frequency_cm-1": 503, "symmetry": "A1 (∥ c)", "relative_intensity": 0, "raman_active": true, "kinetic_energy": "O 79%, B 20%"}, {"frequency_cm-1": 526, "symmetry": "A2", "relative_intensity": null, "raman_active": true, "kinetic_energy": "O 70%, B 30%"}, {"frequency_cm-1": 553, "symmetry": "B2 (∥ b)", "relative_intensity": 5, "raman_active": true, "kinetic_energy": "O 90%"}, {"frequency_cm-1": 563, "symmetry": "A1 (∥ c)", "relative_intensity": 0, "raman_active": true, "kinetic_energy": "O 79%, B 21%"}, {"frequency_cm-1": 605, "symmetry": "A2", "relative_intensity": null, "raman_active": true, "kinetic_energy": "O 64%, B 36%"}, {"frequency_cm-1": 608, "symmetry": "B1 (∥ a)", "relative_intensity": 0, "raman_active": true, "kinetic_energy": "O 85%, B 15%"}, {"frequency_cm-1": 619, "symmetry": "B2 (∥ b)", "relative_intensity": 5, "raman_active": true, "kinetic_energy": "O 88%"}, {"frequency_cm-1": 622, "symmetry": "B1 (∥ a)", "relative_intensity": 12, "raman_active": true, "kinetic_energy": "B 64%, O 36%", "motion": "stretches B–O"}, {"frequency_cm-1": 623, "symmetry": "A1 (∥ c)", "relative_intensity": 0, "raman_active": true, "kinetic_energy": "O 75%, B 25%"}, {"frequency_cm-1": 639, "symmetry": "A2", "relative_intensity": null, "raman_active": true, "kinetic_energy": "B 64%, O 36%", "motion": "stretches B–O"}, {"frequency_cm-1": 642, "symmetry": "A1 (∥ c)", "relative_intensity": 13, "raman_active": true, "kinetic_energy": "O 56%, B 44%"}, {"frequency_cm-1": 657, "symmetry": "B1 (∥ a)", "relative_intensity": 9, "raman_active": true, "kinetic_energy": "O 66%, B 34%"}, {"frequency_cm-1": 718, "symmetry": "A1 (∥ c)", "relative_intensity": 0, "raman_active": true, "kinetic_energy": "B 51%, O 49%"}, {"frequency_cm-1": 726, "symmetry": "B2 (∥ b)", "relative_intensity": 33, "raman_active": true, "kinetic_energy": "B 52%, O 48%"}, {"frequency_cm-1": 731, "symmetry": "A2", "relative_intensity": null, "raman_active": true, "kinetic_energy": "O 58%, B 42%", "motion": "stretches B–O"}, {"frequency_cm-1": 739, "symmetry": "A1 (∥ c)", "relative_intensity": 100, "raman_active": true, "kinetic_energy": "O 52%, B 48%", "motion": "stretches B–O"}, {"frequency_cm-1": 742, "symmetry": "A2", "relative_intensity": null, "raman_active": true, "kinetic_energy": "O 74%, B 26%", "motion": "stretches B–O"}, {"frequency_cm-1": 787, "symmetry": "B1 (∥ a)", "relative_intensity": 18, "raman_active": true, "kinetic_energy": "O 91%", "motion": "stretches B–O"}, {"frequency_cm-1": 800, "symmetry": "B2 (∥ b)", "relative_intensity": 50, "raman_active": true, "kinetic_energy": "O 62%, B 38%", "motion": "stretches B–O"}, {"frequency_cm-1": 800, "symmetry": "B1 (∥ a)", "relative_intensity": 5, "raman_active": true, "kinetic_energy": "B 52%, O 48%", "motion": "stretches B–O"}, {"frequency_cm-1": 806, "symmetry": "A2", "relative_intensity": null, "raman_active": true, "kinetic_energy": "O 84%, B 16%"}, {"frequency_cm-1": 813, "symmetry": "B2 (∥ b)", "relative_intensity": 18, "raman_active": true, "kinetic_energy": "O 84%, B 16%", "motion": "stretches B–O"}, {"frequency_cm-1": 817, "symmetry": "A1 (∥ c)", "relative_intensity": 12, "raman_active": true, "kinetic_energy": "O 88%"}, {"frequency_cm-1": 873, "symmetry": "A1 (∥ c)", "relative_intensity": 0, "raman_active": true, "kinetic_energy": "O 54%, B 46%", "motion": "stretches B–O"}, {"frequency_cm-1": 879, "symmetry": "B2 (∥ b)", "relative_intensity": 18, "raman_active": true, "kinetic_energy": "O 65%, B 35%", "motion": "stretches B–O"}, {"frequency_cm-1": 883, "symmetry": "B1 (∥ a)", "relative_intensity": 47, "raman_active": true, "kinetic_energy": "O 67%, B 33%", "motion": "stretches B–O"}, {"frequency_cm-1": 911, "symmetry": "B1 (∥ a)", "relative_intensity": 4, "raman_active": true, "kinetic_energy": "B 76%, O 24%", "motion": "stretches B–O"}, {"frequency_cm-1": 933, "symmetry": "A2", "relative_intensity": null, "raman_active": true, "kinetic_energy": "B 66%, O 34%", "motion": "stretches B–O"}, {"frequency_cm-1": 942, "symmetry": "B2 (∥ b)", "relative_intensity": 26, "raman_active": true, "kinetic_energy": "B 76%, O 24%", "motion": "stretches B–O"}, {"frequency_cm-1": 954, "symmetry": "B2 (∥ b)", "relative_intensity": 12, "raman_active": true, "kinetic_energy": "B 69%, O 31%", "motion": "stretches B–O"}, {"frequency_cm-1": 968, "symmetry": "B1 (∥ a)", "relative_intensity": 43, "raman_active": true, "kinetic_energy": "B 54%, O 46%", "motion": "stretches B–O"}, {"frequency_cm-1": 994, "symmetry": "B1 (∥ a)", "relative_intensity": 39, "raman_active": true, "kinetic_energy": "B 62%, O 38%", "motion": "stretches B–O"}, {"frequency_cm-1": 1011, "symmetry": "A1 (∥ c)", "relative_intensity": 6, "raman_active": true, "kinetic_energy": "B 86%", "motion": "stretches B–O"}, {"frequency_cm-1": 1018, "symmetry": "A2", "relative_intensity": null, "raman_active": true, "kinetic_energy": "O 52%, B 48%", "motion": "stretches B–O"}, {"frequency_cm-1": 1022, "symmetry": "A1 (∥ c)", "relative_intensity": 52, "raman_active": true, "kinetic_energy": "B 63%, O 37%", "motion": "stretches B–O"}, {"frequency_cm-1": 1032, "symmetry": "A2", "relative_intensity": null, "raman_active": true, "kinetic_energy": "B 57%, O 43%", "motion": "stretches B–O"}, {"frequency_cm-1": 1034, "symmetry": "B2 (∥ b)", "relative_intensity": 30, "raman_active": true, "kinetic_energy": "B 74%, O 26%", "motion": "stretches B–O"}, {"frequency_cm-1": 1073, "symmetry": "A2", "relative_intensity": null, "raman_active": true, "kinetic_energy": "B 70%, O 29%", "motion": "stretches B–O"}, {"frequency_cm-1": 1081, "symmetry": "A1 (∥ c)", "relative_intensity": 9, "raman_active": true, "kinetic_energy": "B 78%, O 21%", "motion": "stretches B–O"}, {"frequency_cm-1": 1087, "symmetry": "B1 (∥ a)", "relative_intensity": 1, "raman_active": true, "kinetic_energy": "B 58%, O 42%", "motion": "stretches B–O"}, {"frequency_cm-1": 1091, "symmetry": "B2 (∥ b)", "relative_intensity": 26, "raman_active": true, "kinetic_energy": "B 65%, O 34%", "motion": "stretches B–O"}, {"frequency_cm-1": 1133, "symmetry": "A2", "relative_intensity": null, "raman_active": true, "kinetic_energy": "B 50%, O 49%", "motion": "stretches B–O"}, {"frequency_cm-1": 1148, "symmetry": "A1 (∥ c)", "relative_intensity": 34, "raman_active": true, "kinetic_energy": "O 53%, B 47%", "motion": "stretches B–O"}, {"frequency_cm-1": 1184, "symmetry": "B1 (∥ a)", "relative_intensity": 77, "raman_active": true, "kinetic_energy": "B 61%, O 39%", "motion": "stretches B–O"}, {"frequency_cm-1": 1313, "symmetry": "B2 (∥ b)", "relative_intensity": 0, "raman_active": true, "kinetic_energy": "B 66%, O 34%", "motion": "stretches B–O"}]}, "structure": {"cell": {"a": 10.82, "b": 4.431, "c": 4.216}, "sites": [["In", "2a", 0, 0.1582, 0], ["B", "4b", 0.122, 0.6712, 0.4372], ["B", "4b", 0.2487, 0.825, 0.9085], ["O", "2a", 0, 0.767, 0.3272], ["O", "4b", 0.1364, 0.7303, 0.7692], ["O", "4b", 0.1426, 0.357, 0.3552], ["O", "4b", 0.2199, 0.8688, 0.2636]], "relaxed_in": "r²SCAN", "starting_structure": "a calculated one from the Alexandria database"}, "ground_state": {"method": "r²SCAN", "program": "dft", "energy_above_hull_meV_per_atom": 76, "magnetic_order": "antiferromagnetic"}, "notes_on_the_results": {"notes": ["The Born charges, as means over directions and each element's atoms, are 3.22 for In, 2.62 for B and −1.96 for O. A line's dipole needn't follow from the mean Born charges, since their principal values run from 2.16 to 3.12 for B and from −2.61 to −1.25 for O.", "The remaining notes are on the crystal's structure and ground state.", "Where a spin is spread over several atoms, as here, the gap in r²SCAN was typically about half of HSE06's in our tests."]}, "run_times": {"this_property": ["r²SCAN finite-difference Γ-point phonons with their ground state (48 atoms, 60 k-points, spin-polarised): 21 min on 16 vCPUs (Intel Xeon).", "r²SCAN single point with Berry-phase polarisation, 39 runs (48 atoms, 180 k-points, spin-polarised): 58 s to 5.0 min each on 16 vCPUs, summing to 1.9 h.", "HSE06 single point (48 atoms, 24 k-points, spin-polarised): 61 s on 16 vCPUs (AMD EPYC).", "HSE06 DFPT permittivity and Born charges with their ground state (48 atoms, 24 k-points, further k-points of its own for the field's response, spin-polarised): 23 min on 32 vCPUs (Intel Xeon).", "Together these used 49 vCPU-hours."]}}